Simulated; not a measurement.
{"formula": "KTl2TiCl6", "space_group": "P-1", "property": "refractive index and optical absorption", "method": {"name": "r²SCAN+U+rVV10 by independent particles, moved to HSE06's gap, without excitons, local fields, phonons or spin–orbit coupling", "program": "dft", "known_error": "We have no test on magnets, and in our tests on 54 other crystals with direct gaps over 1.2 eV, it missed the refractive index measured below the gap by 3% on average."}, "notes": ["In a magnet one shift for all transitions is crude, and those within an ion's own shell, which colour many such crystals, are missing. If p, d or f levels of Tl form a band edge, spin–orbit coupling mixes them, which can brighten a weak or forbidden transition, though not one that parity forbids, and can shrink the spread between polarisations.", "The onsets share the error of HSE06's gap. In our tests on 44 magnetic insulators of 3d metals, HSE06 missed the measured gap, mostly an edge of absorption, by 0.7 eV on average, and was usually too wide.", "Coordinates of k are in the reciprocal axes of the conventional cell.", "The remaining notes are on the crystal's structure and ground state.", "In our tests on five chlorides and bromides, the gap in r²SCAN with a U was up to 1.5 eV too narrow.", "r²SCAN+U+rVV10 can choose the wrong magnetic order, or give one to a crystal that really has none.", "A U can give moments to a compound with one d electron that really has none, as it does the metal SrVO₃, and VO₂, whose ions really pair.", "With a U, an order of the d orbitals can distort a crystal far more than it really does."], "caution": "Some of these results are doubtful; see the notes after them.", "values": {"refractive_index_at_long_wavelengths": 1.87, "electronic_permittivity": 3.51, "refractive_index_at_589_nm": 1.92, "refractive_index_at_589_nm_by_polarisation": {"at 31° from c": 1.91, "at 36° from a": 1.92, "at 34° from b": 1.94}, "birefringence_at_long_wavelengths": 0.022, "birefringence_at_589_nm": 0.027, "abbe_number": null, "onset_of_direct_absorption_at_1_per_μm_eV": 4.19, "onset_above_band_gap_eV": 1.63, "onset_of_direct_absorption_at_10_per_μm_eV": 4.42, "direct_absorption_at_589_nm_per_μm": 0, "efficiency_of_an_ideal_solar_cell_0.5_μm_thick_by_direct_absorption_percent": 1.2}, "structure": {"cell": {"a": 6.966, "b": 7.132, "c": 7.137, "alpha": 66.32, "beta": 66.06, "gamma": 66.57}, "sites": [["K", "1a", 0, 0, 0], ["Tl", "2i", 0.2546, 0.269, 0.2526], ["Ti", "1h", 0.5, 0.5, 0.5], ["Cl", "2i", 0.1851, 0.6866, 0.361], ["Cl", "2i", 0.294, 0.6366, 0.8128], ["Cl", "2i", 0.3704, 0.1872, 0.6893]], "relaxed_in": "r²SCAN+U+rVV10 (U = 1.4 eV on Ti)", "starting_structure": "a calculated one from the Alexandria database"}, "ground_state": {"method": "r²SCAN+U+rVV10", "program": "dft", "energy_above_hull_meV_per_atom": 15, "magnetic_order": "ferromagnetic", "kind_of_order_is_decided_in_this_method": false}, "notes_on_the_results": {"notes": ["Every transition is moved up by 0.93 eV, which makes the least direct gap 2.74 eV, as in HSE06. The band gap in HSE06 is 2.56 eV, and without phonons nothing is absorbed between the two.", "The transition across r²SCAN+U+rVV10's least direct gap, at a point near k = (0.51, 0.1, 0.32), is forbidden or nearly so: its Kane energy 2|p|²/m is under 0.01 eV. The first transition at that point whose mean Kane energy is 1 eV or more lies 3.00 eV higher.", "Direct absorption that is under 1 per μm, but can still matter in a thick piece, begins at the least direct gap of 2.74 eV.", "Some polarisation reaches 1 per μm at 2.78 eV, but from 2.87 to 4.17 eV none does, and only at 4.21 eV do they all. The first polarisation lies at 31° from b and the last at 20° from a, 75° apart. In between, the strongest absorption falls back to 0.00 per μm, at 3.17 eV.", "Up to 10 eV, the mean ε₂, smoothed by 0.1 eV, has peaks of 0.81 at 4.4 eV, 1.7 at 5.0 eV and 6.3 at 7.5 eV.", "The mean index rises by 0.0404 from 656 to 486 nm, for an Abbe number of 22.9, which doesn't count, since the crystal absorbs at or near those wavelengths.", "Sunlight (AM1.5G) offers 5.5 mA/cm² above the band gap of 2.56 eV, of which a film 500 nm thick on a mirror, with no reflection at its front, absorbs 0.6 by direct transitions. With only the radiative loss of a perfect absorber with that gap, a film's efficiency would be 1.2%.", "A weaker band lies below the main absorption, and the onset at 1 per μm may be either's.", "The remaining notes are on the crystal's structure and ground state.", "The crystal's relaxation began in space group R3 with 10 atoms in the primitive cell, and didn't keep that symmetry.", "The magnetic order is undecided, since the lowest states are too close to rank with confidence.", "The gap depends on the order: in r²SCAN+U+rVV10 and on the same k-points, another state, with opposed spins and no net moment, has a gap that is 0.18 eV wider."]}, "run_times": {"this_property": ["HSE06 single point with band energies (10 atoms, 3×3×3 k-mesh, bands at 10 k-points, spin-polarised): 67 s on 16 vCPUs (Intel Xeon).", "r²SCAN+U+rVV10 single point with independent-particle optics (10 atoms, 144 k-points, 72-point k-mesh for the optics, 101 bands, k·p interpolation between the k-points, spin-polarised): 1.8 min on 16 vCPUs (Intel Xeon).", "r²SCAN+U+rVV10 single point with independent-particle optics (10 atoms, 144 k-points, 1 k-point for the optics, 24 empty bands, spin-polarised): 96 s on 16 vCPUs (Intel Xeon).", "Together these used 71 vCPU-minutes."]}}